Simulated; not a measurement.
{"formula": "BaAu2O4", "space_group": "I4_1/a", "property": "large polarons", "method": {"name": "r²SCAN, by Fröhlich's model and Feynman's solution of it, from the band masses, the Born charges and the vibrations at Γ", "program": "dft", "known_error": "In our tests on six simple semiconductors and halides, the electrons' coupling lay within 20% of the value that follows from measurements in five (listed by Devreese, arXiv:cond-mat/0004497) and was half of it in CuCl (whose measured phonon we took from memory), and holes, edges of d or f bands and compounds of Pb, Bi or Po weren't tested."}, "notes": ["Spin–orbit coupling is left out. Where an edge is made of the levels of Au, other than s levels, it can change that carrier's mass severalfold, and the other values change with the mass.", "Masses are in electron masses, at the polar phonons' energy from each band edge, and α is the Fröhlich coupling. The model leaves out short-range forces, which can trap a carrier whatever its α.", "Here k is in the reciprocal vectors of the cell that is given.", "The remaining notes are on the crystal's structure and ground state.", "In our tests on compounds of Rh, Ir, Pd, Pt or Au with oxygen or a halogen, the gap in r²SCAN was typically 30 to 50% narrower than HSE06's, which may itself be too wide."], "structure": {"origin_choice": 2, "cell": {"a": 6.473, "c": 10.268}, "sites": [["Ba", "4a", 0, 0.25, 0.125], ["Au", "8d", 0, 0, 0.5], ["O", "16f", 0.1488, 0.0153, 0.329]], "relaxed_in": "r²SCAN", "starting_structure": "a measured one from the Crystallography Open Database"}, "values": {"electron_frohlich_coupling": 2.63, "electron_polaron_binding_meV": 87, "electron_polaron_mass_m_e": 5.8, "hole_frohlich_coupling": null, "hole_polaron_binding_meV": null, "hole_polaron_mass_m_e": null, "mean_longitudinal_polar_phonon_meV": 32}, "ground_state": {"method": "r²SCAN", "program": "dft", "energy_above_hull_meV_per_atom": 0, "magnetic_order": "none"}, "notes_on_the_results": {"notes": ["ε∞ is 5.84 and ε₀ is 10.1, and 1/ε∞ − 1/ε₀, as a mean over directions, is 0.0737. The longitudinal polar modes that screen most lie between 14 and 82 meV. One mean stands for them only roughly.", "Electrons, at a point near k = (0, 0, 0.5): the conductivity mass is 3.4, and α uses ⟨√m⟩² = 2.5. Summed over the polar modes, α is 2.63, and with a mean phonon of 32 meV the length √(ħ/2mω) is 6.9 Å. The polaron is bound by 86.9 meV, and its mass is 5.8.", "Holes, at Γ: the conductivity mass is 2.3, and α uses ⟨√m⟩² = 2.2, over 2 bands. Summed over the polar modes, α is 2.42, and with a mean phonon of 32 meV the length √(ħ/2mω) is 7.4 Å. The polaron is bound by 79.9 meV, and its mass is 3.7. The bands' mixing, which is left out, would make the polaron heavier. The conductivity mass and the polaron's mass are unsure, since they depend on how the band is interpolated and averaged between the calculated directions. None of these numbers for the holes counts as a value, since in r²SCAN another valley at a point near k = (0.36, 0.34, 0), or a flat stretch of the band, lies within 0.05 eV of their edge, and the model leaves that out.", "Each band within 0.12 eV of an edge is calculated out to 0.4 Å⁻¹ from it, and interpolated smoothly between the calculated directions. The conductivity mass is from the carriers' mean squared speed in those bands, by Boltzmann's weights. Their kT is set to two fifths of the phonons' energy, so that a parabolic band's current would be carried at that energy.", "For the coupling and the range of masses, a band is taken as a parabola in each direction, which understates α and the polaron's mass where it flattens further out. Where it doesn't reach the phonons' energy, the parabola is fitted where it comes nearest to that, and is rough. In the coupling, a split-off band counts by its Boltzmann factor at 300 K, or is left out if it's over 0.04 eV away and flat in some direction. A polaron's mass is the conductivity mass times the factor that Feynman's whole solution gives for the ellipsoid that best fits its band."]}, "run_times": {"this_property": ["r²SCAN DFPT Γ-point phonons, permittivity and Born charges with their ground state (14 atoms, 75 k-points, 144-point k-mesh for the field's response in a reduced basis): 15 min on 16 vCPUs (AMD EPYC).", "r²SCAN single point with band energies (14 atoms, 4×4×4 k-mesh, bands at 98 k-points): 6 s on 16 vCPUs (AMD EPYC).", "r²SCAN single point with band energies, 4 runs (14 atoms, 4×4×4 k-mesh): from 4 s (bands at 7 k-points) to 9 s (bands at 49 k-points) on 4 vCPUs (AMD EPYC), summing to 27 s.", "Together these used 4.0 vCPU-hours."]}}